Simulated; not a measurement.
{"formula": "Ba2TiSi2O8", "space_group": "P4bm", "property": "point defect", "of": {"defect": "N on O's site", "site": ["O", "2b", 0.5, 0, 0.3673]}, "method": {"name": "r²SCAN supercell at one k-point, searched from several starting structures in PBEsol, relaxed in VASP, given its energies by single points in our DFT code, corrected for its size, and set against HSE06's band edges", "program": "VASP 6.6.1 for the supercells' structures, with our DFT code for their energies, our DFT code for the band edges and the permittivity, and pydefect 0.10.1 for the correction", "known_error": "Twenty-four acceptors' levels were 0.26 eV from measured ones on average, and mostly too deep; formation energies were 0.5 eV off for Schottky and Frenkel pairs, nearly all in halides, and a like calculation of neutral oxygen vacancies was 0.8 eV off. All those tests but the oxygen vacancies' had VASP's energies for the supercells, and not our DFT code's. The cells weren't relaxed again in our DFT code, which would usually change the energies only slightly. A capture's relaxation and emission peak are more sensitive to that."}, "notes": ["Each charge's spin was chosen at a k-point that splits degenerate levels, and in PBEsol unless another came close there, so a higher one may be the true one. Only the nearest neighbours are listed, so longer bonds may be left out. In such a compound of Ti, HSE06's gap may be too wide as well as too narrow, and the levels' depths err with it. The edges' error also passes into the formation energies of charged states, and of those with a shallow or localised carrier.", "The remaining notes are on the crystal's structure and ground state.", "In a wide-gap oxide of Ti, V, Nb, Ta, Mo or W, the gap in r²SCAN is typically 0 to 15% below the measured edge of absorption, by our tests."], "caution": "Some of these results are doubtful; see the notes after them.", "values": {"host_band_gap_eV": 5.85, "stable_charges": [1, 0, -1], "transition_levels": [{"charges": "+1/0", "above_valence_band_eV": null, "below_conduction_band_eV": null}, {"charges": "0/-1", "above_valence_band_eV": 2.15, "below_conduction_band_eV": 3.7}], "formation_energy_with_fermi_level_at_valence_band_top_eV": {"+1": null, "0": 2.62, "-1": 4.77}, "formation_energy_with_fermi_level_in_mid_gap_eV": 1.85, "growth_for_these_energies": {"favours_the_defect": "most", "chemical_potentials_from_elements_at_0_K_eV": {"N": -1.03, "O": -3.75}, "in_equilibrium_with": ["N₂ gas at 1000 K and 1 bar", "solid BaSiO₃ from the Materials Project", "solid TiN from the Materials Project"]}, "unpaired_electrons": {"+1": null, "0": 1, "-1": 0}, "capture_of_a_carrier": {"charge_before": 0, "captures": "electron", "zero_phonon_line_eV": 3.7, "relaxation_energy_eV": 1.07, "mean_phonon_energy_meV": 85, "huang_rhys_factor": 12.6, "classical_barrier_to_nonradiative_capture_eV": 1.62, "emission_peak_if_radiative_eV": 2.63, "emission_width_at_300_K_eV": 0.74}}, "structure": {"cell": {"a": 8.552, "c": 5.214}, "sites": [["Ba", "4c", 0.1731, 0.6731, 0], ["Ti", "2a", 0, 0, 0.4596], ["Si", "4c", 0.3719, 0.8719, 0.4831], ["O", "2a", 0, 0, 0.7833], ["O", "2b", 0.5, 0, 0.3673], ["O", "4c", 0.3736, 0.8736, 0.7884], ["O", "8d", 0.0772, 0.2073, 0.3518]], "relaxed_in": "r²SCAN", "starting_structure": "a measured one from the Crystallography Open Database"}, "ground_state": {"method": "r²SCAN", "program": "our DFT code", "energy_above_hull_meV_per_atom": 0, "magnetic_order": "none"}, "notes_on_the_results": {"notes": ["Charges from +1 to −1 were calculated, in a supercell of 52 atoms whose images lie 10.0 Å apart. There, at one mean-value k-point, away from Γ, VASP relaxed 13 defect structures with PBEsol, and then, with r²SCAN, the best at each charge that the defect held. A relaxation stops, often at its first step in the second functional, once it is predicted to gain under 4 meV more in the first or 8 meV in the second, and that gain is counted. One that runs out of steps may have up to 50 meV left. The size correction (after Kumagai and Oba) uses a static permittivity of 8.1 to 16.4 by axis. Of three sites it is on the one that is lowest at a charge of −1, by 0.32 and 0.63 eV in PBEsol. Its other charges were started only there, and on another site its levels may differ. Of the four sites that O has, only three were calculated.", "Aligned by the mean electrostatic potential, HSE06's valence-band top lies 0.80 eV below r²SCAN's, and its conduction-band bottom 0.70 eV above r²SCAN's, whose gap is 4.36 eV with the supercell's settings. Unless it is said below, a deep level stays put while those edges move, so its depth changes by that edge's shift.", "The formation energies and levels are from single points in our DFT code with r²SCAN, at the same k-point, on the structures that VASP relaxed: the perfect cell's and the defect's at charges of +1, 0 and −1. The elements' energies are our DFT code's too, as the chemical potentials are. The structures, the spins, the orbitals that decide which states count and the relaxation that follows a capture are VASP's. So are r²SCAN's own gap and band edges above, and the energy by which the perfect crystal traps a carrier, which therefore compares only roughly with the energies here.", "At a charge of −1, it has 2 Si at 1.66 Å, where O had 2 Si at 1.66 Å. At a charge of 0, with one unpaired electron and 65% of the atoms' spin on one N, it has 2 Si at 1.72 Å, where O had 2 Si at 1.66 Å. At a charge of +1, with two unpaired electrons and 55% of the atoms' spin on one N, it has 2 Si at 1.74 Å, where O had 2 Si at 1.66 Å.", "At a charge of 0 the defect can capture an electron from the conduction-band bottom, which frees 3.70 eV. The atoms then move, by 2.0 amu^½ Å in mass-weighted distance, and give 1.07 eV to phonons, so the emission peaks at 2.63 eV. Of that relaxation, 0.48 eV is the correction for the cell's size, mostly for the ions' polarisation beyond it. The motion and its forces are only those within the cell. By the forces that set off that motion, the phonons' mean energy is 85 meV, and so the Huang–Rhys factor is 13. That makes the band 0.71 eV wide at half its height in the cold, and 0.74 eV at 300 K. The two states' parabolas cross 1.6 eV up, which is the classical barrier to capture without light. Any error in HSE06's gap passes into these energies. Stiff modes rule the phonons' mean energy, so the Huang–Rhys factor is a lower bound. The electron is taken from its band's edge, though by this method it first traps itself in this crystal, by 1.14 eV, which would lower the zero-phonon line by as much. In our tests in GaN, this method's emission peaks were 0.15 to 0.9 eV too low.", "N₂ and O₂ are taken as no richer than at 1000 K and 1 bar, and all else is at 0 K. With the Fermi level less than 1.08 eV below the conduction-band bottom its energy is below zero, so it would form until it had pushed the Fermi level back.", "With two or more holes, this defect may have a lower structure than the search found, since the atoms around it can then bond or move in more ways than were tried. So the values that this is likeliest to change aren't given, and the others are for the structures that were found."]}, "run_times": {"this_property": ["Our DFT code, r²SCAN single point (26 atoms, 24 k-points): 9 s on 4 vCPUs (Intel Xeon 6975P-C).", "Our DFT code, HSE06 single point with band energies (26 atoms, 16 k-points, bands at 5 k-points): 2.0 min on 16 vCPUs (AMD EPYC).", "Our DFT code, r²SCAN single point with band energies (26 atoms, 54 k-points, bands at 4 k-points): 25 s on 4 vCPUs (Intel Xeon 6975P-C).", "Our DFT code, r²SCAN DFPT Γ-point phonons, permittivity and Born charges with their ground state (26 atoms, 24 k-points, further k-points of its own for the field's response): 98 s on 16 vCPUs (AMD EPYC).", "pydefect, finite-size charge corrections, 14 runs: 2 to 3 s each on 4 vCPUs (AMD EPYC), summing to 30 s.", "Our DFT code, r²SCAN single point, 4 runs (52 atoms, 1 k-point): from 28 s to 57 s (spin-polarised, charged cell) on 4 vCPUs (Intel Xeon), summing to 3.1 min.", "Its runs, timed or not, include those on the perfect crystal, and any on an element, but not those behind its hull of competing phases."]}}